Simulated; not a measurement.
{"formula": "RhPt2Zn4", "space_group": "I4/mmm", "property": "orbital make-up of the electronic states", "method": {"name": "r²SCAN, with Löwdin's projections of the states", "program": "our DFT code", "known_error": "In our tests on 61 crystals, our DFT code and VASP agreed within 0.05 eV on a centre and 1 point on a share nine times in ten, but another choice of orbitals often changes a share by 10 to 60% of itself, and typically moves a centre by 0.1 eV, or by 0.3 for an early metal's d and 0.7 for a metal's p."}, "notes": ["Our DFT code projects the states on free atoms' orbitals, made orthogonal by Löwdin's method, and our own script averages over energy, so counts and shares are approximate.", "A shell's centre is the mean energy of the middle 80% of its filled states, over all its element's atoms, and its marks are the means around their 10% and 90% points. Its count includes its share of the bonds, so a formally empty shell has one too.", "In our tests against measurement (in arXiv:1505.05245 and arXiv:2007.11150), r²SCAN put the d states of Zn and Cd 1.6 to 3.2 eV too high.", "Energies are from the Fermi level, and states are counted down to −12 eV, or −17 for Zn 3d. A shell may have gaps between its marks, so its centre is a mean and needn't be a level. Weight in a distant band can pull a mark far out, and the centre too.", "Densities of states are of both spins, and are converged to about 5%, except beside narrow peaks and in dips. Those at the Fermi level are averaged over about 0.1 eV, so beside a steep edge they take in its tail.", "These states are calculated without spin–orbit coupling, which would split Pt 5d."], "caution": "Some of these results are doubtful; see the notes after them.", "structure": {"cell": {"a": 5.833, "c": 6.265}, "sites": [["Rh", "2a", 0, 0, 0], ["Pt", "4c", 0, 0.5, 0], ["Zn", "8f", 0.25, 0.25, 0.25]], "relaxed_in": "r²SCAN", "starting_structure": "a calculated one from the Alexandria database"}, "values": {"filled_shells": {"Rh 4d": {"electrons_per_atom": 8.8, "centre_eV": -2.38, "lower_mark_eV": -5.3, "upper_mark_eV": -1.3}, "Pt 5d": {"electrons_per_atom": 9.4, "centre_eV": -3.56, "lower_mark_eV": -6.2, "upper_mark_eV": -1.7}, "Zn 3d": {"electrons_per_atom": 10.0, "centre_eV": -7.38, "lower_mark_eV": -7.8, "upper_mark_eV": -6.5}}, "states_at_the_fermi_level_per_eV_per_atom": 0.26, "mean_states_per_eV_per_atom_in_ranges_from_the_fermi_level": {"−1.5 to 0 eV": 0.41, "−0.3 to 0 eV": 0.25, "0 to 0.3 eV": 0.3, "0 to 1.5 eV": 0.29}, "shares_at_the_fermi_level_percent": {"Pt 5d": 22, "Rh 4d": 12, "Zn 3d": 2, "the rest": 65}, "states_at_the_fermi_level_per_eV_per_atom_of_its_element": {"Rh 4d": 0.21, "Pt 5d": 0.2, "Zn 3d": 0.009}}, "ground_state": {"method": "r²SCAN", "program": "our DFT code", "energy_above_hull_meV_per_atom": 35, "magnetic_order": "none"}, "notes_on_the_results": {"notes": ["Within 1.5 eV of the Fermi level the density of states, per eV and atom and averaged over about 0.1 eV, is highest (1.20) at the lower end of that range. Within 1.5 eV of the Fermi level it is lowest (0.23) at +1.20 eV.", "The rest of the states lies in shells that aren't named, such as most elements' outer s, or in no orbital, as between the atoms. At the Fermi level it is so large that the named shells are a poor description. Most metals' empty p shells aren't projected on, so their neighbours' counts and shares take in part of that weight."]}, "run_times": {"this_property": ["Our DFT code, r²SCAN single point with density of states (7 atoms, 9×9×9 k-mesh, 16×16×16 k-mesh for the density of states): 16 s on 16 vCPUs (Intel Xeon)."]}}